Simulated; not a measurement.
{"formula": "Rb2Au2P2S6", "space_group": "C2/m", "property": "relaxed structure and formation energy", "method": {"name": "r²SCAN+rVV10", "program": "dft"}, "notes": ["A learned potential took the relaxation's first steps, and DFT finished it. No distortion of lower symmetry was looked for, except any that an order of spins or orbitals brings, so the crystal may be unstable against one.", "The values with spin–orbit coupling rest on a further run, with no atom moved. All the others leave it out.", "The hull is built from a list of measured and predicted phases of these elements, in the same method. Most of those were relaxed by a learned potential and then loosely by DFT, which in a few left the potential's cell as it was.", "In our tests the cohesive energies of 22 transition metals missed by 0.4 eV per atom on average, and a compound carries its elements' errors in proportion.", "A label such as S1 counts that element's sites, in the structure's order.", "The formation energy is relative to bcc Rb, fcc Au, black P (measured enthalpies usually start from red P or else from white P, which lies higher) and orthorhombic S₈.", "Our list of phases has no other structure of this formula, so none was compared.", "The gap in r²SCAN+rVV10 is typically 20 to 30% too narrow, by our tests."], "values": {"formation_energy_eV_per_atom": -0.707, "energy_above_hull_meV_per_atom": 0, "cohesive_energy_eV_per_atom": 3.61, "band_gap_eV": 1.95, "gap_is_direct": false, "least_direct_gap_eV": 2.02, "density_g_per_cm3": 4.55, "volume_Å3_per_atom": 24.93, "magnetic_order": "none", "formation_energy_with_spin_orbit_eV_per_atom": -0.7, "band_gap_with_spin_orbit_eV": 1.87, "least_direct_gap_with_spin_orbit_eV": 1.93, "dimensions_of_bonding": 3, "is_polar": false, "nearest_neighbours_Å": {"P–S": 1.98, "Au–S": 2.3, "Rb–S": 3.44}, "neighbours": {"Rb": "9 S at 3.44 to 3.51 Å", "Au": "2 S at 2.30 Å (177° apart)", "P": "3 S (1 at 1.98 and 2 at 2.07 Å) and 1 P at 2.26 Å", "S1": "1 P at 1.98 Å and 3 Rb (1 at 3.44 and 2 at 3.48 Å)", "S2": "1 P at 2.07 Å, 1 Au at 2.30 Å (P–S–Au 101°) and 3 Rb (1 at 3.48, 1 at 3.49 and 1 at 3.51 Å)"}, "shortest_distances_of_other_pairs_Å": {"Au–Au": 3.37, "Rb–Au": 3.76}, "lowest_mixture_of_other_formulas": [{"formula": "Rb2P2S6", "space_group": "Immm", "share_of_atoms": 0.833, "formation_energy_eV_per_atom": -0.821, "structure_is_from": "the Materials Project"}, {"formula": "Au", "share_of_atoms": 0.167}], "energy_above_that_mixture_meV_per_atom": -23}, "structure": {"cell": {"a": 12.083, "b": 6.899, "c": 7.879, "beta": 114.35}, "sites": [["Rb", "4i", 0.2042, 0, 0.7343], ["Au", "4g", 0, 0.244, 0], ["P", "4i", 0.4726, 0, 0.3446], ["S", "4i", 0.2937, 0, 0.2085], ["S", "8j", 0.0604, 0.2517, 0.3177]], "relaxed_in": "r²SCAN+rVV10", "before_relaxation": {"source": "a calculated one from the Open Quantum Materials Database", "space_group": "C2/m", "cell": {"a": 12.607, "b": 7.037, "c": 7.977, "beta": 112.79}, "sites": [["Rb", "4i", 0.2052, 0, 0.7309], ["Au", "4g", 0, 0.2551, 0], ["P", "4i", 0.472, 0, 0.346], ["S", "4i", 0.3019, 0, 0.2214], ["S", "8j", 0.0546, 0.2547, 0.3132]]}}, "notes_on_the_results": {"notes": ["No moments survive from a start with parallel spins.", "The band gap is indirect, from the zone-boundary point k = (1, 0, −0.5) to a point near k = (0.33, 0, −0.53). The least direct gap lies at the zone-boundary point k = (0, 0, 0.5). Here k is in the reciprocal axes of the conventional cell."], "on_the_method": {"known_error": "On compounds with a large volume per atom in our tests, it missed measured formation enthalpies by 0.06 eV per atom and volumes by 1.7% on average. Its competing phases and elements may have used any of our builds. Put on one zero, their energies agreed within 0.13 meV per atom in nine of ten, but about one magnetic run in fifty ended in another state."}}, "run_times": {"relaxation_and_ground_state": ["The learned potential PET-MAD, first guess at the structure, which DFT may not use (12 atoms): 16 s on 4 vCPUs (AMD EPYC).", "r²SCAN+rVV10 single point, 2 runs (12 atoms): 7 s (3×3×3 k-mesh) and 15 s (30 k-points, spin-polarised) on 4 vCPUs.", "r²SCAN+rVV10 single point (12 atoms, 144 k-points): 9 s on 16 vCPUs (AMD EPYC).", "r²SCAN+rVV10 relaxation (12 atoms, 30 k-points, 8 steps): 11 s on 16 vCPUs (AMD EPYC).", "r²SCAN+rVV10 single point with band energies, 2 runs (12 atoms, 30 k-points): 8 s (bands at 76 k-points) and 10 s (bands at 55 k-points) on 16 vCPUs (AMD EPYC).", "r²SCAN+rVV10+SOC single point with band energies (12 atoms, 3×3×3 k-mesh, bands at 13 k-points): 8 s on 16 vCPUs (AMD EPYC).", "Together these used 15 vCPU-minutes."]}}